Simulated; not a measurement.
{"formula": "Tl2BiFeO6", "space_group": "C2/c", "property": "effective masses", "method": {"name": "r²SCAN+U without spin–orbit coupling or phonons, as the bare bands' conductivity masses, averaged over each edge's carriers at 300 K", "program": "The DFT code and BoltzTraP2 26.3.1"}, "notes": ["A carrier's mass is the harmonic mean over directions.", "The distance to the next band is the least at one k-point, among the states within 0.1 eV of the edge.", "The masses are averaged over magnetic domains.", "Spin–orbit coupling on its heavy atoms can change the masses markedly.", "The moments are held in their order, which a real crystal may have lost at 300 K. Another order, even of nearly the same energy, can halve or double a heavy mass.", "These masses can depend strongly on the U, and with the same U two codes differed by a quarter in one of our tests. Real carriers in such a crystal may hop as small polarons, which are left out.", "The remaining notes are on the crystal's structure and ground state.", "In our tests on oxides, the gap in r²SCAN with a U missed measured ones by 0.5 eV on average, and was about as often too wide as too narrow.", "r²SCAN+U can choose the wrong magnetic order, or give one to a crystal that really has none."], "caution": "Some of these results are doubtful; see the notes after them.", "structure": {"cell": {"a": 10.368, "b": 10.114, "c": 5.769, "beta": 94.24}, "sites": [["Tl", "8f", 0.1851, 0.1048, 0.3047], ["Bi", "4e", 0, 0.3975, 0.25], ["Fe", "4e", 0, 0.7808, 0.25], ["O", "8f", 0.0966, 0.2462, 0.0689], ["O", "8f", 0.1124, 0.3651, 0.6073], ["O", "8f", 0.1267, 0.0851, 0.6559]], "relaxed_in": "r²SCAN+U (U = 2.5 eV on Fe)", "starting_structure": "a calculated one from the Alexandria database"}, "values": {"electron_mass_mₑ": 2.3, "electron_masses_by_direction_mₑ": {"along b": 1.5, "normal to the ab plane": 2.0, "along a": 5.8}, "electron_density_of_states_mass_mₑ": 3.8, "effective_density_of_conduction_states_at_300_K_per_cm3": 1.8e+20, "distance_to_the_next_conduction_band_of_its_spin_eV": 0.06, "hole_mass_mₑ": 5.3, "hole_masses_by_direction_mₑ": {"along b": 3.5, "at 16° from the normal to the ab plane": 5.2, "at 16° from a": 11}, "hole_density_of_states_mass_mₑ": 10, "effective_density_of_valence_states_at_300_K_per_cm3": 8e+20, "distance_to_the_next_valence_band_of_its_spin_eV": 0.0}, "ground_state": {"method": "r²SCAN+U", "program": "dft", "energy_above_hull_meV_per_atom": 126, "magnetic_order": "antiferromagnetic"}, "notes_on_the_results": {"notes": ["The magnetic cell is twice as large as the crystal's primitive cell. That folds the bands, so the next band can be the same one, brought from another wavevector.", "A check of the slopes at some points suggests that the interpolation makes the holes about 9% too heavy."], "on_the_method": {"known_error": "We have no test on magnets or on bands as narrow as its holes', whose masses depend strongly on the functional and the U, and whose real carriers often hop as small polarons."}}, "run_times": {"this_property": ["r²SCAN+U single point with band energies, 8 runs (40 atoms, 64 k-points, spin-polarised): from 56 s (bands at 1 k-point) to 5.0 min (bands at 160 k-points) on 16 vCPUs, summing to 21 min.", "BoltzTraP2, band interpolation and Boltzmann transport (40 atoms, 20 bands, 581 irreducible k-points): 7 s on 4 vCPUs (AMD EPYC).", "Together these used 5.7 vCPU-hours."]}}